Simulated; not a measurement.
{"formula": "C10H12AgAsF6N4", "space_group": "C2/c", "property": "relaxed structure and formation energy", "method": {"name": "r²SCAN+rVV10", "program": "dft", "known_error": "On molecular and organic crystals with hydrogen in our tests, none with a Hubbard U, it put 14 formation energies 0.1 eV per atom below their measured enthalpies, and made volumes 5% too small, on average. Its competing phases and elements may have used any of our builds. Put on one zero, their energies agreed within 0.13 meV per atom in nine of ten, but about one magnetic run in fifty ended in another state."}, "notes": ["The hull is built from a list of measured and predicted phases of these elements, in the same method. Most of those were relaxed by a learned potential and then loosely by DFT, which in a few left the potential's cell as it was.", "In our tests the cohesive energies of 22 transition metals missed by 0.4 eV per atom on average, and a compound carries its elements' errors in proportion.", "The formation energy leaves out zero-point energy, which matters with so much hydrogen, and in our tests those of compounds rich in N–H bonds lay 0.06 to 0.19 eV per atom below their measured enthalpies.", "The cohesive energy is relative to free atoms, and not to free molecules.", "An organic compound can lie far above the hull and still keep, since its bonds change only over high barriers.", "The groups are judged by their atoms' distances, and leave out bonds to metals.", "A label such as C1 counts that element's sites, in the structure's order.", "Our list of phases has no other structure of this formula, so none was compared.", "r²SCAN+rVV10 puts Cu's and Ag's filled d levels too high, so such a compound's gap is typically 0.6 to 1.1 eV too narrow, and can close."], "values": {"formation_energy_eV_per_atom": -0.591, "energy_above_hull_meV_per_atom": 196, "cohesive_energy_eV_per_atom": 4.59, "band_gap_eV": 3.09, "gap_is_direct": false, "least_direct_gap_eV": 3.12, "density_g_per_cm3": 2.4, "volume_Å3_per_atom": 9.86, "magnetic_order": "none", "covalent_groups_of_non_metals_per_formula_unit": {"C5H6N2": 2, "AsF6": 1}, "dimensions_of_bonding": 0, "is_polar": false, "nearest_neighbours_Å": {"N–H": 1.01, "C–H": 1.08, "C–N": 1.35, "As–F": 1.73, "Ag–N": 2.13}, "neighbours": {"Ag": "2 N at 2.13 Å (169° apart) [2 more N at 2.99 Å]", "C1, C2 and C4": "1 H at 1.08 Å and 2 C at 1.37 to 1.41 Å (C–C–C 118 to 120°)", "C3": "2 N at 1.35 and 1.37 Å and 1 C at 1.41 Å", "C5": "1 H at 1.08 Å, 1 N at 1.35 Å and 1 C at 1.37 Å (N–C–C 123°)", "As": "6 F (2 at 1.73 and 4 at 1.75 Å) [AsF₆ octahedron]", "N1": "2 H at 1.01 Å (113° apart) and 1 C at 1.37 Å", "N2": "2 C at 1.35 Å (119° apart) and 1 Ag at 2.13 Å", "H1 and H4": "1 N at 1.01 Å, facing 1 F at 2.00 to 2.16 Å (N–H···F 151 to 160°)", "H2, H3, H5 and H6": "1 C at 1.08 Å", "F1, F2 and F3": "1 As at 1.73 to 1.75 Å"}, "lowest_mixture_of_other_formulas": [{"formula": "N2H8AsF5", "space_group": "C2/c", "share_of_atoms": 0.471, "formation_energy_eV_per_atom": -1.308, "structure_is_by_analogy": true}, {"formula": "C", "share_of_atoms": 0.294}, {"formula": "NH4F", "space_group": "P-43m", "share_of_atoms": 0.176, "formation_energy_eV_per_atom": -0.962, "structure_is_from": "our own calculations"}, {"formula": "N2", "space_group": "P4_2/mnm", "share_of_atoms": 0.029, "formation_energy_eV_per_atom": -0.047, "structure_is_from": "the Materials Project"}, {"formula": "Ag", "share_of_atoms": 0.029}], "energy_above_that_mixture_meV_per_atom": 196}, "structure": {"cell": {"a": 11.156, "b": 12.292, "c": 10.032, "beta": 103.02}, "sites": [["Ag", "4e", 0, 0.0647, 0.25], ["C", "8f", 0.0964, 0.3714, 0.4491], ["C", "8f", 0.1097, 0.3988, 0.5868], ["C", "8f", 0.1858, 0.1066, 0.5233], ["C", "8f", 0.1983, 0.3689, 0.3934], ["C", "8f", 0.2259, 0.4216, 0.6622], ["As", "4c", 0.25, 0.25, 0], ["N", "8f", 0.0833, 0.1049, 0.5769], ["N", "8f", 0.1729, 0.0815, 0.3902], ["H", "8f", 0.0018, 0.1136, 0.5087], ["H", "8f", 0.0063, 0.3515, 0.3872], ["H", "8f", 0.0314, 0.4018, 0.6336], ["H", "8f", 0.0894, 0.1507, 0.6619], ["H", "8f", 0.1921, 0.3467, 0.2876], ["H", "8f", 0.2415, 0.4423, 0.7695], ["F", "8f", 0.1456, 0.2014, 0.8554], ["F", "8f", 0.1471, 0.2143, 0.1005], ["F", "8f", 0.1832, 0.3773, 0.9737]], "relaxed_in": "r²SCAN+rVV10", "before_relaxation": {"source": "a measured one from the Crystallography Open Database", "space_group": "C2/c", "cell": {"a": 11.379, "b": 12.971, "c": 10.158, "beta": 103.9}, "sites": [["Ag", "4e", 0, 0.0642, 0.25], ["C", "8f", 0.1023, 0.3735, 0.4471], ["C", "8f", 0.1161, 0.3994, 0.5817], ["C", "8f", 0.1845, 0.1062, 0.5241], ["C", "8f", 0.2012, 0.3702, 0.3932], ["C", "8f", 0.2291, 0.4207, 0.6571], ["As", "4c", 0.25, 0.25, 0], ["N", "8f", 0.0836, 0.1057, 0.5775], ["N", "8f", 0.1707, 0.0823, 0.3936], ["H", "8f", 0.013, 0.12, 0.519], ["H", "8f", 0.0259, 0.3584, 0.3932], ["H", "8f", 0.0496, 0.4019, 0.6199], ["H", "8f", 0.089, 0.15, 0.647], ["H", "8f", 0.1929, 0.3523, 0.3027], ["H", "8f", 0.2384, 0.4385, 0.7477], ["F", "8f", 0.1475, 0.2099, 0.8578], ["F", "8f", 0.1487, 0.219, 0.0954], ["F", "8f", 0.1905, 0.3698, 0.9758]]}}, "measured": ["Measured at an unlisted temperature: a = 11.379 Å, b = 12.971 Å, c = 10.158 Å and β = 103.90° (Yang et al., Acta Crystallographica E, 2004; COD 2204141). The relaxed volume is 7.9% smaller. In the measured cell, the relaxed fractional coordinates put every atom but H within 0.13 Å of its measured place, and every H within 0.28 Å. A measured place of H is often rough, above all where it was found with X-rays, which hardly see H and put it too near the atom that it is bonded to. One As atom's 6 nearest F in the measured crystal lie at a mean of 1.71 Å, and in the relaxed one the same atoms lie at a mean of 1.74 Å. Either the calculation or the measurement may be at fault, since published coordinates are often much less sure than the cell."], "notes_on_the_results": {"notes": ["DFT reaches this structure both by itself and after a learned potential has taken the relaxation's first steps. No distortion of lower symmetry was looked for, except any that an order of spins or orbitals brings, so the crystal may be unstable against one.", "Its volume ends 8% smaller than in the measured structure from which it began. The calculation leaves out thermal and zero-point expansion.", "The strongest bonds, judged by their lengths, form separate AgC₁₀N₄H₁₂ and AsF₆ groups, and the shortest contact between those is H–F at 2.00 Å. Between atoms other than H it is N–F at 2.97 Å.", "The formation energy is relative to fcc Ag, graphite, grey As, N₂ molecules, H₂ molecules and F₂ molecules.", "The NH₄F in the mixture lies 11 meV per atom below a measured form, which is in space group P6_3mc (COD 2107259).", "No moments survive from a start with parallel spins.", "The band gap is indirect, from a point near k = (0.33, 0.07, −0.5) to Γ. The least direct gap lies at Γ. Here k is in the reciprocal axes of the conventional cell."]}, "run_times": {"relaxation_and_ground_state": ["The learned potential PET-MAD, first guess at the structure, which DFT may not use (68 atoms): 30 s on 4 vCPUs (AMD EPYC).", "r²SCAN+rVV10 single point, 2 runs (68 atoms, 18 k-points, spin-polarised): 26 to 34 s each on 16 vCPUs (Intel Xeon).", "r²SCAN+rVV10 relaxation, 4 runs (68 atoms): from 28 s (12 k-points, 7 steps) to 62 s (12 k-points, 10 steps) on 16 vCPUs (Intel Xeon), summing to 3.0 min.", "r²SCAN+rVV10 single point with band energies, 2 runs (68 atoms, 18 k-points): 22 s (bands at 15 k-points) and 66 s (bands at 60 k-points) on 16 vCPUs (Intel Xeon).", "Together these used 89 vCPU-minutes."]}}